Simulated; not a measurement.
{"formula": "Hg2Ge2As3P", "space_group": "C2", "property": "Seebeck coefficient against doping and temperature", "of": {"carriers": "electrons"}, "method": {"name": "Boltzmann equation at a constant relaxation time, on HSE06's bands with spin–orbit coupling, as our own script fitted them to its levels and r²SCAN's", "program": "The DFT code and BoltzTraP2 26.3.1", "known_error": "In our tests on five undoped semimetals at 300 K, it had the wrong sign in two, and missed the measured coefficients by 8 to 79 μV/K, while it gave another, Fe₂VAl, a false gap of about 1 eV. In later tests with the DFT code on ScAs and WSi₂, whose bands overlap by over 1 eV, it had the right signs, and missed their small coefficients by up to 7 μV/K. In our tests on 16 doped crystals with gaps under 1 eV in r²SCAN, it missed 66 measured coefficients by 20 μV/K in the median, and nine in ten by under 70."}, "notes": ["BoltzTraP2 interpolated the bands from 619 k-points that symmetry leaves distinct, and misses further points near the edges by about 3 meV.", "The undoped values hang on the gap, and the coefficient above all on the assumption that electrons and holes have the same relaxation time.", "Each mass is that of one parabolic band with as many electrons and the same conductivity or Seebeck coefficient. Those are of the electrons alone, and count the undoped crystal's own among them.", "The values without an axis are for grains of all orientations side by side. In so low a symmetry the axes are the conductivity's principal ones, which are found anew at each doping and temperature.", "While one sign of carrier conducts, the coefficient depends on how the relaxation time changes with energy, and not on its length. The second set of values has scattering in proportion to the density of states, which in doped crystals missed measurements by more, nearly always falling short, and sometimes had the wrong sign.", "Doping only moves the Fermi level in the static crystal's bands, which is crude at 10²¹ per cm³. Phonon drag and polarons are left out, and whether the crystal can be so doped or so heated isn't calculated."], "caution": "Some of these results are doubtful; see the notes after them.", "structure": {"cell": {"a": 12.597, "b": 5.904, "c": 5.866, "beta": 117.13}, "sites": [["Hg", "4c", 0.1197, 0, 0.8523], ["Ge", "4c", 0.1238, 0.5125, 0.3762], ["As", "2a", 0, 0.2838, 0], ["As", "4c", 0.2516, 0.2648, 0.7274], ["P", "2b", 0, 0.7226, 0.5]], "relaxed_in": "r²SCAN+rVV10", "starting_structure": "a calculated one from the Open Quantum Materials Database"}, "values": {"net_doping_per_cm3": [1e+18, 1e+19, 1e+20, 1e+21], "seebeck_coefficient_microvolt_per_K": {"300 K": [-95, -32, null, null], "600 K": [-67, -62, null, null], "900 K": [-47, -82, null, null]}, "seebeck_coefficient_with_scattering_by_density_of_states_microvolt_per_K": {"300 K": [-76, 1, null, null], "600 K": [-70, -1, null, null], "900 K": [-54, -14, null, null]}, "seebeck_coefficient_by_axis_microvolt_per_K": {"best conducting": {"300 K": [-85, -25, null, null], "600 K": [-66, -51, null, null], "900 K": [-46, -69, null, null]}, "second": {"300 K": [-108, -35, null, null], "600 K": [-69, -69, null, null], "900 K": [-50, -90, null, null]}, "third": {"300 K": [-108, -38, null, null], "600 K": [-65, -72, null, null], "900 K": [-46, -92, null, null]}}, "conductivity_over_relaxation_time_1e18_per_ohm_m_s": {"300 K": [0.79, 3.9, null, null], "600 K": [1.4, 3.8, null, null], "900 K": [2.3, 3.8, null, null]}, "conductivity_over_relaxation_time_by_axis_1e18_per_ohm_m_s": {"best conducting": {"300 K": [1.4, 5.0, null, null], "600 K": [2.0, 4.9, null, null], "900 K": [3.1, 4.9, null, null]}, "second": {"300 K": [0.52, 3.4, null, null], "600 K": [1.0, 3.3, null, null], "900 K": [1.9, 3.4, null, null]}, "third": {"300 K": [0.49, 3.2, null, null], "600 K": [0.97, 3.1, null, null], "900 K": [1.8, 3.2, null, null]}}, "undoped_seebeck_coefficient_microvolt_per_K": {"300 K": -62, "600 K": -45, "900 K": -36}, "undoped_seebeck_coefficient_with_scattering_by_density_of_states_microvolt_per_K": {"300 K": -146, "600 K": -86, "900 K": -59}, "undoped_seebeck_coefficient_by_axis_microvolt_per_K": {"best conducting": {"300 K": -82, "600 K": -53, "900 K": -38}, "second": {"300 K": -34, "600 K": -40, "900 K": -37}, "third": {"300 K": -34, "600 K": -33, "900 K": -31}}, "undoped_conductivity_over_relaxation_time_1e18_per_ohm_m_s": {"300 K": 0.37, "600 K": 1.2, "900 K": 2.2}, "undoped_conductivity_over_relaxation_time_by_axis_1e18_per_ohm_m_s": {"best conducting": {"300 K": 0.64, "600 K": 1.8, "900 K": 3.0}, "second": {"300 K": 0.24, "600 K": 0.93, "900 K": 1.9}, "third": {"300 K": 0.22, "600 K": 0.86, "900 K": 1.7}}, "undoped_carriers_of_each_sign_per_cm3": {"300 K": 3.7e+17, "600 K": 1.6e+18, "900 K": 4e+18}, "fermi_level_above_the_conduction_band_bottom_eV": {"300 K": [0.06, 0.3, null, null], "600 K": [0.09, 0.28, null, null], "900 K": [0.14, 0.27, null, null]}, "conductivity_mass_in_electron_masses": {"300 K": [0.038, 0.072, null, null], "600 K": [0.048, 0.074, null, null], "900 K": [0.064, 0.08, null, null]}, "seebeck_mass_in_electron_masses": {"300 K": [0.039, 0.049, null, null], "600 K": [0.039, 0.05, null, null], "900 K": [0.045, 0.053, null, null]}, "highest_power_factor_over_relaxation_time_1e10_W_per_m_K2_s": {"300 K": 0.71, "600 K": 1.5, "900 K": 3.5}, "doping_at_that_power_factor_per_cm3": {"300 K": 1e+18, "600 K": 1e+19, "900 K": 4e+19}, "seebeck_coefficient_at_that_power_factor_microvolt_per_K": {"300 K": -93, "600 K": -56, "900 K": -65}, "with_a_coefficient_of_at_least_100_microvolt_per_K": {"highest_power_factor_over_relaxation_time_1e10_W_per_m_K2_s": {"300 K": 0.69}, "doping_at_that_power_factor_per_cm3": {"300 K": 8e+17}, "seebeck_coefficient_at_that_power_factor_microvolt_per_K": {"300 K": -101}}, "gap_of_these_bands_eV": 0.04}, "ground_state": {"method": "r²SCAN+rVV10", "program": "dft", "energy_above_hull_meV_per_atom": 44, "magnetic_order": "none"}, "notes_on_the_results": {"notes": ["The bands are r²SCAN's, corrected by a fit to HSE06's own levels at 71 k-points. Near the edges the fit misses a point that is left out of it by about 25 meV, on average.", "The bands have a gap of 0.04 eV, against a gap of 0.03 eV in r²SCAN with spin–orbit coupling. A narrow gap or an overlap can change much with the method, and these results with it. HSE06 was made self-consistent on a thin k-mesh, which can widen a narrow gap by about 0.05 eV.", "Within 0.3 eV of their bottom, the conduction bands have minima at Γ (one valley). Near the valence band's top the fit misses one of HSE06's own levels by 165 meV.", "If the real crystal has a gap, even HSE06 may leave it too narrow or closed, since the structure was relaxed without one, which can move the bonds that set it.", "The undoped crystal's own electrons and holes change the coefficient by 10 μV/K or more up to 10¹⁸ per cm³ at 300 K, up to 10¹⁸ at 600 K and up to 10¹⁹ at 900 K, and the second set's often at heavier doping and lower temperature too. Those values hang on the gap, and on giving electrons and holes the same relaxation time.", "A null Seebeck coefficient at one doping is where the Fermi level would lie over 0.5 eV beyond the gap, which wasn't calculated.", "The highest power factor is sought among the dopings of 10¹⁷ to 10²¹ per cm³ that give the coefficient the carriers' own sign, and leave the Fermi level within 0.5 eV of the gap. At 900 K it is still rising at one of those limits. At 300, 600 and 900 K its coefficient is under 100 μV/K in size, so the carriers' own conduction of heat would leave a poor thermoelectric.", "The remaining notes are on the crystal's structure and ground state.", "The ground state's bands, in r²SCAN+rVV10, touch or overlap only slightly, and that functional can close a real gap."]}, "run_times": {"this_property": ["r²SCAN single point, 2 runs (8 atoms): 6 s (48 k-points) and 15 s (200 k-points) on 4 vCPUs (AMD EPYC).", "r²SCAN single point with band energies, 2 runs (8 atoms, 135 k-points): 12 s (bands at 173 k-points) and 45 s (bands at 1,058 k-points) on 16 vCPUs (AMD EPYC).", "r²SCAN single point with band energies, 3 runs (8 atoms, 135 k-points): from 17 s (bands at 16 k-points) to 21 s (bands at 26 k-points) on 4 vCPUs (AMD EPYC), summing to 57 s.", "r²SCAN+SOC single point with band energies, 12 runs (8 atoms, 96 k-points): from 14 s (bands at 4 k-points) to 42 s (bands at 89 k-points) on 16 vCPUs (AMD EPYC), summing to 5.2 min.", "Gaussian-process model of a hybrid's correction to the bands, 5 runs: 2 to 4 s each on 4 vCPUs (AMD EPYC), summing to 13 s.", "HSE06+SOC single point with band energies, 4 runs (8 atoms, 16 k-points, light settings): from 2.0 min (bands at 15 k-points) to 2.6 min (bands at 19 k-points) on 16 vCPUs (AMD EPYC), summing to 8.9 min.", "BoltzTraP2, band interpolation and Boltzmann transport (8 atoms, 10 bands, 619 irreducible k-points): 24 s on 4 vCPUs (AMD EPYC).", "BoltzTraP2, band interpolation and search for valleys (8 atoms, 10 bands, 619 irreducible k-points): 21 s on 4 vCPUs (AMD EPYC).", "Together these used 4.2 vCPU-hours."]}}